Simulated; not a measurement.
{"formula": "Zr3N4", "space_group": "Fd-3m", "property": "electronic permittivity and Born charges", "method": {"name": "HSE06 perturbation theory, with the ions held, on the structure from r²SCAN", "program": "dft", "known_error": "In our tests of HSE06 on 19 crystals without moments, the electronic permittivity was typically 2% from the measured one, and at worst 35% too low."}, "notes": ["The indices and the reflectance, at normal incidence, hold well below the gap and above the vibrations, and the polarisability is by Clausius and Mossotti's relation.", "Tensors have x along a and y in the plane of a and b, and a Born tensor is that of the atom at its site's listed position, with a row for each direction of the field. An element's sites are numbered in the structure's order.", "The structure's stability wasn't tested in HSE06."], "caution": "Some of these results are doubtful; see the notes after them.", "structure": {"origin_choice": 2, "cell": {"a": 9.138}, "sites": [["Zr", "8a", 0.125, 0.125, 0.125], ["Zr", "16d", 0.5, 0.5, 0.5], ["N", "32e", 0.2579, 0.2579, 0.2579]], "relaxed_in": "r²SCAN", "starting_structure": "a calculated one from the Materials Project"}, "values": {"electronic_permittivity": 7.94, "refractive_index": 2.82, "principal_refractive_indices": [2.818, 2.818, 2.818], "birefringence": 0.0, "reflectance_below_the_gap": 0.227, "electronic_polarisability_Å3_per_formula_unit": 15.9, "electronic_permittivity_tensor": [[7.94, 0, 0], [0, 7.94, 0], [0, 0, 7.94]], "born_charges_e": [{"site": "Zr1", "mean": 5.18}, {"site": "Zr2", "mean": 5.83, "tensor": [[5.83, 0.63, 0.63], [0.63, 5.83, 0.63], [0.63, 0.63, 5.83]]}, {"site": "N", "mean": -4.21, "tensor": [[-4.21, -0.4, -0.4], [-0.4, -4.21, -0.4], [-0.4, -0.4, -4.21]]}]}, "measured": ["Measured on Zr3N4 (phase not stated): refractive index 3.2."], "ground_state": {"method": "r²SCAN", "program": "dft", "energy_above_hull_meV_per_atom": 43, "magnetic_order": "none"}, "notes_on_the_results": {"notes": ["Where the gap without exact exchange is narrow or closed, as it is here, HSE06's electronic permittivity can be far off.", "The remaining notes are on the crystal's structure and ground state.", "The crystal lies 43 meV per atom above another structure of this formula, one from the Materials Project in space group Pnma.", "At its size, the gap in r²SCAN is typically 20 to 40% too narrow, by our tests, and can be under half the real one."]}, "run_times": {"this_property": ["HSE06 single point (14 atoms, 4×4×4 k-mesh): 15 s on 16 vCPUs (AMD EPYC).", "HSE06 DFPT permittivity and Born charges with their ground state (14 atoms, 4×4×4 k-mesh, further k-points of its own for the field's response): 45 s on 32 vCPUs (AMD EPYC).", "Together these used 28 vCPU-minutes."]}}